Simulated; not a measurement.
{"formula": "ZrW2O8", "space_group": "P2_13", "property": "a calculation that gave no result", "of": "the paramagnet's gap, local moments and mass enhancement, from its d electrons' repulsion", "method": {"name": "DFT+DMFT, starting from the crystal as relaxed in r²SCAN", "program": "Quantum ESPRESSO 7.5", "settings": {"double_counting": "following", "kelvin": 600, "anion_u": true}, "in_general": "Dynamical mean-field theory solves open d shells' density–density repulsion by quantum Monte Carlo, without magnetic order, spin–orbit coupling or correlations between atoms. It starts from DFT, with a fixed U lowering anions' p levels. U is from linear response (±0.5 eV), and J 70% of the atom's. Gaps are mostly within 1 eV of measurement (Fe₂O₃'s is nearly doubled), γ within about threefold. Some Mott insulators stay metallic. Its bands are r²SCAN's, or PBEsol's if that loop fails, lets a d count run away or loses a high spin. In our tests its gaps on r²SCAN's and PBEsol's bands differed by up to about 0.8 eV, either way. On r²SCAN's its γ was lower in 9 of 10 metals, typically by 15%, and so further below measurement in 8. On r²SCAN's bands over a third of the high-spin oxides of Mn, Fe and Co didn't settle, and so got no values. On PBEsol's, the fluoride MnF₂'s gap is 2 to 4 eV too narrow. Quantum ESPRESSO gives the bands and U. TRIQS gives the orbitals and lattice sums, and w2dynamics the Monte Carlo, which TRIQS repeats. Our own scripts run the loop, fit the self-energy, and derive gaps, masses and γ."}, "notes": ["Its times may leave out other runs that it had begun."], "structure": {"cell": {"a": 9.21}, "sites": [["Zr", "4a", 0.2516, 0.2516, 0.2516], ["W", "4a", 0.5914, 0.5914, 0.5914], ["W", "4a", 0.8497, 0.8497, 0.8497], ["O", "4a", 0.484, 0.484, 0.484], ["O", "4a", 0.7409, 0.7409, 0.7409], ["O", "12b", 0.036, 0.8064, 0.8166], ["O", "12b", 0.0442, 0.3036, 0.188]], "relaxed_in": "r²SCAN", "starting_structure": "a measured one from the Crystallography Open Database"}, "notes_on_the_results": {"notes": ["In PBEsol without spin, the d shells of W1 and W2 have under 0.25 states in the nearest 1.5 eV of the filled bands or of the empty ones. That is this method's cut-off, so it finds no open shell to correlate."]}, "run_times": {"this_calculation": ["Quantum ESPRESSO, PBEsol ground state with its orbital projections (44 atoms): 2.3 min on 16 vCPUs (AMD EPYC)."]}}